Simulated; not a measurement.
{"formula": "YBi2TaO7", "space_group": "Imma", "property": "electric field gradients and quadrupole couplings", "method": {"name": "r²SCAN", "program": "dft", "known_error": "In our tests on 74 crystals, 83 quadrupole couplings of various elements lay typically 10% from the measured ones, and within 25% four times in five, though small ones can be far off."}, "notes": ["The gradients are for atoms at rest. Vzz is the tensor's principal value of largest size. A coupling is the size of eQVzz/h, for the isotope's tabulated quadrupole moment Q (Stone, IAEA, INDC(NDS)-0833, 2021, and for Bi arXiv:2503.19488). A site's number counts its element's sites in the structure's order. The gradients are calculated with harder PAW data than usual, which can change the gradients at elements other than Bi by about a tenth.", "Spin–orbit coupling is left out, which can move the gradients at and beside Bi and Ta. In our tests it moved some heavy elements' by next to nothing, and Bi's in Bi₂Se₃ by over half.", "The remaining notes are on the crystal's structure and ground state.", "With spin–orbit coupling a gap in r²SCAN is usually too narrow, so it needn't be nearer the real one than the gap without."], "caution": "Some of these results are doubtful; see the notes after them.", "values": {"sites": {"Y": {"Vzz_1e21_V_per_m2": 14.7, "asymmetry": 0.24}, "Bi1": {"Vzz_1e21_V_per_m2": 34.4, "asymmetry": 0.56, "Vzz_axis": "along a", "isotope": "209Bi", "quadrupole_coupling_size_MHz": 351, "highest_NQR_line_MHz": 56.9}, "Bi2": {"Vzz_1e21_V_per_m2": -28.4, "asymmetry": 0.9, "Vzz_axis": "towards a neighbouring O", "isotope": "209Bi", "quadrupole_coupling_size_MHz": 290, "highest_NQR_line_MHz": 45.0}, "Ta": {"Vzz_1e21_V_per_m2": 15.3, "asymmetry": 0.88, "isotope": "181Ta", "quadrupole_coupling_size_MHz": 1176, "highest_NQR_line_MHz": 231}, "O1": {"Vzz_1e21_V_per_m2": -4.21, "asymmetry": 0.47, "isotope": "17O", "quadrupole_coupling_size_MHz": 2.61, "highest_NQR_line_MHz": 0.752}, "O2": {"Vzz_1e21_V_per_m2": 1.66, "asymmetry": 0.35, "isotope": "17O", "quadrupole_coupling_size_MHz": 1.03, "highest_NQR_line_MHz": 0.302}, "O3": {"Vzz_1e21_V_per_m2": 0.8, "asymmetry": 0.78, "isotope": "17O", "quadrupole_coupling_size_MHz": 0.498, "highest_NQR_line_MHz": 0.137}, "O4": {"Vzz_1e21_V_per_m2": -2.77, "asymmetry": 0.23, "isotope": "17O", "quadrupole_coupling_size_MHz": 1.71, "highest_NQR_line_MHz": 0.509}}}, "structure": {"cell": {"a": 7.599, "b": 7.675, "c": 10.812}, "sites": [["Y", "4c", 0.25, 0.25, 0.25], ["Bi", "4a", 0, 0, 0], ["Bi", "4d", 0.25, 0.25, 0.75], ["Ta", "4b", 0, 0, 0.5], ["O", "4e", 0, 0.25, 0.1406], ["O", "4e", 0, 0.25, 0.5191], ["O", "4e", 0, 0.25, 0.8691], ["O", "16j", 0.1918, 0.0119, 0.3734]], "relaxed_in": "r²SCAN", "starting_structure": "a calculated one from the Materials Project"}, "ground_state": {"method": "r²SCAN", "program": "dft", "energy_above_hull_meV_per_atom": 76, "magnetic_order": "none"}, "notes_on_the_results": {"notes": ["By Löwdin's projections, Bi1's p orbital along the axis of Vzz holds 0.45 electrons, and the two across it 0.52 each on average; Bi2's p orbital along the axis of Vzz holds 0.55 electrons, and the two across it 0.49 each on average. These counts move charge from anions to cations, so they compare only between sites with like neighbours, and to about 0.03 electron. In our tests an imbalance of under 0.2 electron followed the gradient poorly.", "Where the asymmetry is near 1, Vzz's sign and axis say little.", "The remaining notes are on the crystal's structure and ground state.", "Without spin–orbit coupling, a wide gap in r²SCAN of an oxide of Bi is typically within about 10% of the measured edge of absorption."]}, "run_times": {"this_property": ["r²SCAN single point with electric field gradients (22 atoms, 5×5×5 k-mesh, 800 eV cutoff): 61 s on 4 vCPUs (AMD EPYC).", "r²SCAN single point (22 atoms, 5×5×5 k-mesh): 31 s on 4 vCPUs (AMD EPYC).", "Together these used 6.1 vCPU-minutes."]}}